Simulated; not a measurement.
{"formula": "Sr3MgSb2O9", "space_group": "P-3m1", "property": "electric field gradients and quadrupole couplings", "method": {"name": "r²SCAN", "program": "dft", "known_error": "In our tests on 74 crystals, 83 quadrupole couplings of various elements lay typically 10% from the measured ones, and within 25% four times in five, though small ones can be far off."}, "notes": ["The gradients are for atoms at rest. Vzz is the tensor's principal value of largest size. A coupling is the size of eQVzz/h, for the isotope's tabulated quadrupole moment Q (Stone, IAEA, INDC(NDS)-0833, 2021). A site's number counts its element's sites in the structure's order.", "Spin–orbit coupling is left out, which can move the gradients at and beside Sb. In our tests it moved some heavy elements' by next to nothing, and Bi's in Bi₂Se₃ by over half.", "The remaining notes are on the crystal's structure and ground state.", "The gap in r²SCAN is typically 20 to 30% too narrow, by our tests."], "structure": {"cell": {"a": 5.638, "c": 6.935}, "sites": [["Sr", "1a", 0, 0, 0], ["Sr", "2d", "1/3", "2/3", 0.3481], ["Mg", "1b", 0, 0, 0.5], ["Sb", "2d", "1/3", "2/3", 0.8264], ["O", "3e", 0.5, 0, 0], ["O", "6i", 0.1687, 0.8313, 0.674]], "relaxed_in": "r²SCAN", "starting_structure": "a calculated one from the Alexandria database"}, "values": {"sites": {"Sr1": {"Vzz_1e21_V_per_m2": -3.25, "asymmetry": 0.0, "isotope": "87Sr", "quadrupole_coupling_size_MHz": 24.0, "highest_NQR_line_MHz": 4.0}, "Sr2": {"Vzz_1e21_V_per_m2": 1.88, "asymmetry": 0.0, "isotope": "87Sr", "quadrupole_coupling_size_MHz": 13.9, "highest_NQR_line_MHz": 2.31}, "Mg": {"Vzz_1e21_V_per_m2": -0.21, "asymmetry": 0.0, "isotope": "25Mg", "quadrupole_coupling_size_MHz": 1.03, "highest_NQR_line_MHz": 0.308}, "Sb": {"Vzz_1e21_V_per_m2": 5.18, "asymmetry": 0.0, "Vzz_axis": "along c", "isotope": "121Sb", "quadrupole_coupling_size_MHz": 68.0, "highest_NQR_line_MHz": 20.4}, "O1": {"Vzz_1e21_V_per_m2": 12.2, "asymmetry": 0.01, "isotope": "17O", "quadrupole_coupling_size_MHz": 7.54, "highest_NQR_line_MHz": 2.26}, "O2": {"Vzz_1e21_V_per_m2": 8.06, "asymmetry": 0.02, "isotope": "17O", "quadrupole_coupling_size_MHz": 4.99, "highest_NQR_line_MHz": 1.5}}}, "ground_state": {"method": "r²SCAN", "program": "dft", "energy_above_hull_meV_per_atom": 0, "magnetic_order": "none"}, "notes_on_the_results": {"notes": ["By Löwdin's projections, Sb's p orbital along the axis of Vzz holds 0.59 electrons, and the two across it 0.60 each on average. These counts move charge from anions to cations, so they compare only between sites with like neighbours, and to about 0.03 electron. In our tests an imbalance of under 0.2 electron followed the gradient poorly."]}, "run_times": {"this_property": ["r²SCAN single point with electric field gradients (15 atoms, 288 k-points): 12 s on 4 vCPUs (AMD EPYC).", "r²SCAN single point (15 atoms, 288 k-points): 12 s on 4 vCPUs (AMD EPYC).", "Together these used 96 vCPU-seconds."]}}